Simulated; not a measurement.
{"formula": "PrAg2In", "space_group": "Fm-3m", "property": "orbital make-up of the electronic states", "method": {"name": "r²SCAN, with Löwdin's projections of the states", "program": "our DFT code", "known_error": "In our tests on 61 crystals, our DFT code and VASP agreed within 0.05 eV on a centre and 1 point on a share nine times in ten, but another choice of orbitals often changes a share by 10 to 60% of itself, and typically moves a centre by 0.1 eV, or by 0.3 for an early metal's d and 0.7 for a metal's p."}, "notes": ["Our DFT code projects the states on free atoms' orbitals, made orthogonal by Löwdin's method, and our own script averages over energy, so counts and shares are approximate.", "A shell's centre is the mean energy of the middle 80% of its filled states, over all its element's atoms, and its marks are the means around their 10% and 90% points. Its count includes its share of the bonds, so a formally empty shell has one too.", "Energies are from the Fermi level, and states are counted down to −12 eV, or −17 for Pr 5d, In 5s and In 5p. A shell may have gaps between its marks, so its centre is a mean and needn't be a level. Weight in a distant band can pull a mark far out, and the centre too.", "Densities of states are of both spins, and are converged to about 5%, except beside narrow peaks and in dips. Those at the Fermi level are averaged over about 0.1 eV, so beside a steep edge they take in its tail.", "The rest of the states lies in shells that aren't named, such as most elements' outer s, or in no orbital, as between the atoms. Most metals' empty p shells aren't projected on, so their neighbours' counts and shares take in part of that weight.", "The d shell of Pr is wide enough to take in part of the neighbours' states, so its weight in the filled states and at the Fermi level can be too high.", "These states are calculated without spin–orbit coupling, which would split In 5p.", "The remaining notes are on the crystal's structure and ground state.", "Pr is calculated as trivalent, with its 4f electrons held in the core, so their moment and levels are left out. Its PAW file is pslibrary's, regenerated with an added f projector that was set by agreement with VASP."], "structure": {"cell": {"a": 7.126}, "sites": [["Pr", "4a", 0, 0, 0], ["Ag", "8c", 0.25, 0.25, 0.25], ["In", "4b", 0.5, 0.5, 0.5]], "relaxed_in": "r²SCAN", "starting_structure": "a measured one from the Crystallography Open Database"}, "values": {"filled_shells": {"Pr 5d": {"electrons_per_atom": 2.5, "centre_eV": -2.12, "lower_mark_eV": -5.7, "upper_mark_eV": -0.3}, "Ag 4d": {"electrons_per_atom": 9.8, "centre_eV": -4.94, "lower_mark_eV": -5.4, "upper_mark_eV": -4.3}, "In 5s": {"electrons_per_atom": 1.3, "centre_eV": -5.63, "lower_mark_eV": -7.0, "upper_mark_eV": -2.2}, "In 5p": {"electrons_per_atom": 2.5, "centre_eV": -2.03, "lower_mark_eV": -5.2, "upper_mark_eV": -0.4}}, "states_at_the_fermi_level_per_eV_per_atom": 0.32, "mean_states_per_eV_per_atom_in_ranges_from_the_fermi_level": {"−1.5 to 0 eV": 0.5, "−0.3 to 0 eV": 0.42, "0 to 0.3 eV": 0.26, "0 to 1.5 eV": 0.28}, "shares_at_the_fermi_level_percent": {"Pr 5d": 52, "In 5p": 30, "Ag 4d": 6, "In 5s": 1, "the rest": 11}, "states_at_the_fermi_level_per_eV_per_atom_of_its_element": {"Pr 5d": 0.67, "Ag 4d": 0.041, "In 5s": 0.014, "In 5p": 0.39}}, "ground_state": {"method": "r²SCAN", "program": "our DFT code", "energy_above_hull_meV_per_atom": 0, "magnetic_order_without_4f_moments": "none"}, "notes_on_the_results": {"notes": ["Within 1.5 eV of the Fermi level the density of states, per eV and atom and averaged over about 0.1 eV, is highest (1.01) at −0.55 eV. It stays above half of that from −0.72 to −0.28 eV. Within 1.5 eV of the Fermi level it is lowest (0.21) at +0.50 eV."]}, "run_times": {"this_property": ["Our DFT code, r²SCAN single point with density of states (4 atoms, 9×9×9 k-mesh, 16×16×16 k-mesh for the density of states): 12 s on 4 vCPUs (AMD EPYC)."]}}